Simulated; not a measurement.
{"formula": "NiPO4", "space_group": "Pnma", "property": "a calculation that gave no result", "of": {"calculation": "magnetocrystalline anisotropy", "settings": {"functional": "r2SCAN", "self-consistent": false}}, "method": {"name": "magnetocrystalline anisotropy, for the crystal as relaxed in r²SCAN+U (U = 2.4 eV on Ni)", "program": "dft"}, "notes": ["The remaining notes are on the crystal's structure and ground state.", "r²SCAN+U can choose the wrong magnetic order, or give one to a crystal that really has none."], "caution": "The crystal's structure or ground state is in some doubt; see the notes after the results.", "structure": {"cell": {"a": 9.573, "b": 5.632, "c": 4.675}, "sites": [["Ni", "4c", 0.2274, 0.25, 0.0652], ["P", "4c", 0.4102, 0.25, 0.6137], ["O", "4c", 0.0664, 0.25, 0.8273], ["O", "4c", 0.3902, 0.25, 0.2915], ["O", "8d", 0.1639, 0.5389, 0.2701]], "relaxed_in": "r²SCAN+U (U = 2.4 eV on Ni)", "starting_structure": "a calculated one from the Alexandria database"}, "ground_state": {"method": "r²SCAN+U", "program": "dft", "energy_above_hull_meV_per_atom": 149, "magnetic_order": "ferromagnetic"}, "notes_on_the_results": {"notes": ["The anisotropy is not settled, since the spins' response to spin–orbit coupling could not be solved.", "The remaining notes are on the crystal's structure and ground state.", "Another structure of this formula, one from the Materials Project in space group P2_1/m, lies 25 meV per atom below the crystal.", "The crystal comes out as a metal with its U, which suits insulators: a U favours moments, and an order of charges or orbitals that would open a gap can be missed."]}, "run_times": {"this_calculation": ["r²SCAN single point with force-theorem magnetic anisotropy, stopped by an error (24 atoms, 160 k-points, spin-polarised): 46 s on 16 vCPUs (AMD EPYC)."]}}